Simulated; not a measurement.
{"material": "amorphous As₂₉Ge₁₀In₉Se₅₂", "nominal_atomic_percent": {"As": 29.0, "Ge": 10.0, "In": 9.0, "Se": 52.0}, "how_its_cells_were_made": "A learned potential (a NEP) cooled 6 melts of about 100 atoms (starting temperature 1200 K) at 0.7 K/ps, under 0.3 GPa, and another, PET-MAD, annealed them. VASP, in r²SCAN+rVV10 without spin, then relaxed each glass's atoms and volume at 0 K. The melts were cooled under a load, which was chosen to bring six trial glasses near their measured densities. So fast a quench leaves more disorder than a real glass has, and the composition may really crystallise or unmix.", "cell": "Number 1 of 6. One cell's values scatter about the glass's.", "atoms_in_the_cell": {"As": 29, "Ge": 10, "In": 9, "Se": 52}, "structure": {"method": "A learned potential's quench, last relaxed in r²SCAN+rVV10 by our DFT code.", "cubic_cell_side_angstrom": 14.157, "positions_angstrom": {"As": [[9.73, 3.61, 10.65], [10.99, 1.16, 5.3], [7.5, 12.1, 9.36], [1.0, 2.65, 11.16], [0.06, 4.47, 3.88], [0.33, 4.7, 9.95], [7.14, 0.2, 8.38], [2.41, 3.58, 4.23], [6.16, 0.85, 10.67], [2.12, 3.92, 6.67], [3.28, 6.13, 6.43], [1.4, 1.33, 4.06], [3.09, 6.56, 2.87], [0.97, 11.88, 10.88], [11.24, 9.28, 8.88], [11.57, 6.5, 6.37], [11.66, 3.95, 12.32], [9.21, 7.21, 2.53], [9.96, 6.15, 0.33], [12.66, 12.2, 11.37], [11.5, 6.57, 3.22], [4.54, 3.6, 12.47], [0.36, 0.52, 6.18], [5.21, 4.15, 1.75], [12.38, 9.72, 11.14], [13.15, 12.24, 5.19], [10.87, 12.93, 4.46], [5.32, 5.51, 13.79], [2.28, 6.1, 10.67]], "Ge": [[3.23, 6.55, 0.39], [4.6, 9.57, 12.45], [10.8, 12.79, 7.83], [10.21, 13.28, 0.82], [1.12, 9.77, 4.0], [13.35, 11.81, 13.69], [5.37, 4.9, 6.98], [4.57, 1.84, 1.2], [10.59, 9.7, 0.19], [2.22, 3.3, 13.22]], "In": [[5.07, 8.32, 9.34], [3.45, 0.77, 8.24], [8.96, 4.13, 5.27], [8.18, 7.11, 7.41], [7.76, 1.08, 2.54], [4.22, 10.3, 1.76], [8.05, 2.21, 13.27], [3.51, 13.12, 4.16], [4.69, 9.48, 5.34]], "Se": [[5.65, 11.05, 13.96], [8.06, 4.54, 12.06], [9.43, 11.99, 6.09], [6.8, 5.61, 5.16], [6.19, 0.57, 14.15], [12.99, 9.53, 0.2], [10.15, 4.88, 7.52], [2.72, 8.8, 13.86], [12.56, 13.16, 1.36], [12.83, 5.78, 11.36], [4.95, 8.06, 3.05], [5.3, 13.35, 7.28], [13.59, 2.29, 3.07], [5.55, 11.5, 3.91], [9.69, 7.97, 12.99], [8.53, 1.52, 5.15], [6.38, 9.27, 7.26], [10.08, 1.51, 0.73], [1.94, 11.54, 2.52], [9.91, 8.06, 5.69], [11.03, 0.99, 7.68], [12.93, 2.0, 11.72], [12.98, 11.86, 7.56], [3.82, 0.48, 10.78], [0.9, 1.43, 8.33], [4.98, 1.09, 3.45], [2.1, 13.02, 6.36], [1.25, 5.3, 14.05], [2.3, 1.5, 0.66], [9.86, 11.69, 13.21], [12.95, 9.97, 4.34], [3.8, 4.3, 10.28], [10.75, 4.29, 3.39], [1.51, 12.17, 13.23], [9.5, 9.58, 2.28], [8.43, 12.73, 2.29], [12.29, 6.31, 0.95], [6.92, 12.89, 11.55], [9.29, 8.21, 9.63], [5.07, 2.57, 6.9], [0.54, 9.52, 10.52], [7.53, 3.65, 1.74], [6.49, 5.76, 8.9], [13.89, 4.33, 6.28], [5.95, 7.79, 11.73], [2.65, 7.26, 8.51], [2.22, 9.54, 6.05], [9.4, 1.32, 11.09], [9.89, 12.14, 9.87], [1.01, 7.82, 2.67], [3.86, 10.48, 10.42], [12.74, 7.51, 8.25]]}}, "density": {"method": "The volume that VASP's r²SCAN+rVV10 gave after the learned potential's quench.", "known_error": "It was about 4% under the measured density in 32 chalcogenide glasses and films.", "g_per_cm3": 4.7}, "thermal_conductivity": {"method": "Calculated by the harmonic theory of Allen and Feldman, in r²SCAN+rVV10 without spin, by our plane-wave PAW DFT code. That relaxed the cell's atoms again at its volume, to 0.003 eV/Å, and found its force constants by perturbation theory, at 300 eV and Γ. They were interpolated to 4×4×4 wavevectors. The long-ranged forces of the Born charges are left out in this cell, where the filled and empty levels at that k-point, which may be a defect's, lie within 0.5 eV, and the levels there are smeared by 0.05 eV. A mode's diffusivity sums its couplings to the others by the heat flux, and we gave that sum's delta function a Gaussian's standard deviation of 0.42 meV, which is four spacings of the lower half of the modes. The modes have Bose–Einstein statistics, and the structure is frozen at every temperature. Anharmonicity, the long free paths of sound waves, any electrons' heat and a film's interfaces are left out.", "known_error": "It usually reads low, and it failed its check on changes. For about 35 chalcogenide glasses and films at room temperature, it gave a median of about 0.75 of the measured value, and 0.6 to 1.15 for eight in ten. Most bulk selenides read about 0.7, as did Ge₂Sb₂Te₅, the best-measured film, while one laboratory's films and two Te-rich glasses mostly read high. It followed the changes among bulk Ge–Ga–Se glasses, but among like tellurides it did worse than assuming none. Other temperatures are unchecked, and many such glasses soften or crystallise below 600 K.", "at_300_k_w_per_m_k": 0.14, "along_x_y_and_z_at_300_k_w_per_m_k": [0.137, 0.14, 0.144], "by_temperature_w_per_m_k": {"100 K": 0.127, "150 K": 0.134, "200 K": 0.138, "250 K": 0.139, "300 K": 0.14, "400 K": 0.141, "500 K": 0.141, "600 K": 0.142}}, "run_times": ["r²SCAN+rVV10 relaxation, perturbation theory and Allen–Feldman sums in our DFT code (100 atoms): 855 s on 16 vCPUs (AMD EPYC)."]}